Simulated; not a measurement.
{"formula": "NbS2Br2", "space_group": "P-1", "property": "relaxed structure and formation energy", "method": {"name": "r²SCAN+rVV10", "program": "dft", "known_error": "On layered crystals in our tests, it missed measured formation enthalpies by 0.08 eV per atom and volumes by 1.9% on average. Its competing phases and elements may have used any of our builds. Put on one zero, their energies agreed within 0.13 meV per atom in nine of ten, but about one magnetic run in fifty ended in another state."}, "notes": ["A learned potential took the relaxation's first steps, and DFT finished it. No distortion of lower symmetry was looked for, except any that an order of spins or orbitals brings, so the crystal may be unstable against one.", "The hull is built from a list of measured and predicted phases of these elements, in the same method. Most of those were relaxed by a learned potential and then loosely by DFT, which in a few left the potential's cell as it was.", "In our tests the cohesive energies of 22 transition metals missed by 0.4 eV per atom on average, and a compound carries its elements' errors in proportion.", "A label such as S1 counts that element's sites, in the structure's order.", "The formation energy is relative to bcc Nb, orthorhombic S₈ and solid Br₂.", "The gap in r²SCAN+rVV10 is typically 20 to 30% too narrow, by our tests."], "structure": {"cell": {"a": 6.562, "b": 6.569, "c": 7.264, "alpha": 89.91, "beta": 67.38, "gamma": 60.47}, "sites": [["Nb", "2i", 0.1269, 0.1244, 0.4991], ["S", "2i", 0.1466, 0.9406, 0.1879], ["S", "2i", 0.2009, 0.7604, 0.6344], ["Br", "2i", 0.2446, 0.4179, 0.2647], ["Br", "2i", 0.348, 0.1792, 0.7353]], "relaxed_in": "r²SCAN+rVV10", "before_relaxation": {"source": "a calculated one from the Materials Project", "space_group": "P-1", "cell": {"a": 6.623, "b": 6.628, "c": 7.558, "alpha": 89.95, "beta": 67.9, "gamma": 60.46}, "sites": [["Nb", "2i", 0.1262, 0.1251, 0.4996], ["S", "2i", 0.1393, 0.9459, 0.2011], ["S", "2i", 0.2021, 0.761, 0.6283], ["Br", "2i", 0.2384, 0.4202, 0.2731], ["Br", "2i", 0.3536, 0.1742, 0.7269]]}}, "values": {"formation_energy_eV_per_atom": -1.009, "energy_above_hull_meV_per_atom": 0, "cohesive_energy_eV_per_atom": 4.19, "band_gap_eV": 1.69, "gap_is_direct": false, "least_direct_gap_eV": 1.75, "density_g_per_cm3": 4.3, "volume_Å3_per_atom": 24.46, "magnetic_order": "none", "dimensions_of_bonding": 2, "is_polar": false, "nearest_neighbours_Å": {"S–S": 2.01, "Nb–S": 2.48, "Nb–Br": 2.73}, "neighbours": {"Nb": "4 S (2 at 2.48 and 2 at 2.49 Å), 4 Br at 2.73 to 2.77 Å and 1 Nb at 2.85 Å", "S1": "1 S at 2.01 Å and 2 Nb at 2.49 Å", "S2": "1 S at 2.01 Å and 2 Nb at 2.48 Å", "Br1": "2 Nb at 2.74 and 2.77 Å (105° apart)", "Br2": "2 Nb at 2.73 and 2.76 Å (104° apart)"}, "lowest_mixture_of_other_formulas": [{"formula": "Nb4S9Br8", "space_group": "I4mm", "share_of_atoms": 0.467, "formation_energy_eV_per_atom": -0.92, "structure_is_by_analogy": true}, {"formula": "NbBr5", "space_group": "Pnma", "share_of_atoms": 0.267, "formation_energy_eV_per_atom": -1.008, "structure_is_from": "the Materials Project"}, {"formula": "NbS3", "space_group": "P2_1/m", "share_of_atoms": 0.267, "formation_energy_eV_per_atom": -0.973, "structure_is_from": "the Materials Project"}], "energy_above_that_mixture_meV_per_atom": -52}, "notes_on_the_results": {"notes": ["Through its 4 S and 4 Br, Nb shares a face with 1 Nb, and edges with 2 Nb.", "The strongest bonds, judged by their lengths, form layers, and the shortest contact between those is S–Br at 3.60 Å.", "Another structure of this formula, one from the Materials Project in space group C2/m, is level with the crystal, and has nearly the same volume.", "No moments survive from a start with parallel spins.", "The band gap is indirect, from a point near k = (0.35, 0.3, 0.5) to a point near k = (0.51, 0.48, 0.2). The least direct gap lies at the zone-boundary point k = (0.5, 0.5, 0.5). Here k is in the reciprocal axes of the conventional cell."]}, "run_times": {"relaxation_and_ground_state": ["r²SCAN+rVV10 single point (10 atoms, 48 k-points, spin-polarised): 7 s on 16 vCPUs (AMD EPYC).", "r²SCAN+rVV10 relaxation, 2 runs (10 atoms): 12 s (48 k-points, 8 steps) and 14 s (180 k-points, 2 steps) on 16 vCPUs (AMD EPYC).", "r²SCAN+rVV10 single point with band energies, 3 runs (10 atoms, 48 k-points): from 6 s (bands at 67 k-points) to 9 s (bands at 190 k-points) on 16 vCPUs (AMD EPYC), summing to 21 s.", "Together these used 14 vCPU-minutes."]}}